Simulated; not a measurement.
{"formula": "Ti3PdPt2Zn2Al", "space_group": "Amm2", "property": "electric field gradients and quadrupole couplings", "method": {"name": "r²SCAN", "program": "our DFT code", "known_error": "These runs use our DFT code's usual PAW data, as the ground state did."}, "notes": ["The gradients are for atoms at rest. Vzz is the tensor's principal value of largest size. A coupling is the size of eQVzz/h, for the isotope's tabulated quadrupole moment Q (Stone, IAEA, INDC(NDS)-0833, 2021). A site's number counts its element's sites in the structure's order.", "Spin–orbit coupling is left out, which can move the gradients at and beside Pt. In our tests it moved some heavy elements' by next to nothing, and Bi's in Bi₂Se₃ by over half.", "We haven't compared a gradient at Pt with measurement, so the known error doesn't cover it.", "The gradients are those of the magnetic state, whose order, uneven filling of the orbitals or slight distortion can give a site a gradient or an asymmetry that the structure's symmetry forbids. Where it makes a site's atoms differ, the largest is given. An NQR line leaves out the hyperfine field of that order, which would split it.", "The remaining notes are on the crystal's structure and ground state.", "r²SCAN can give a metal moments that are too large, or that the real one lacks, and can choose the wrong order."], "caution": "Some of these results are doubtful; see the notes after them.", "values": {"sites": {"Ti1": {"Vzz_1e21_V_per_m2": 1.55, "asymmetry": 0.74, "isotope": "49Ti", "quadrupole_coupling_size_MHz": 9.29, "highest_NQR_line_MHz": 1.87}, "Ti2": {"Vzz_1e21_V_per_m2": 2.13, "asymmetry": 0.23, "isotope": "49Ti", "quadrupole_coupling_size_MHz": 12.7, "highest_NQR_line_MHz": 2.71}, "Pd": {"Vzz_1e21_V_per_m2": 5.08, "asymmetry": 0.2, "isotope": "105Pd", "quadrupole_coupling_size_MHz": 81.0, "highest_NQR_line_MHz": 24.1}, "Pt": {"Vzz_1e21_V_per_m2": 18.3, "asymmetry": 0.07, "Vzz_axis": "along a (towards a neighbouring Pt)"}, "Zn": {"Vzz_1e21_V_per_m2": 4.88, "asymmetry": 0.21, "isotope": "67Zn", "quadrupole_coupling_size_MHz": 14.4, "highest_NQR_line_MHz": 4.28}, "Al": {"Vzz_1e21_V_per_m2": 1.64, "asymmetry": 0.25, "isotope": "27Al", "quadrupole_coupling_size_MHz": 5.83, "highest_NQR_line_MHz": 1.73}}}, "structure": {"cell": {"a": 2.845, "b": 12.868, "c": 7.406}, "sites": [["Ti", "2a", 0, 0, 0], ["Ti", "4d", 0, 0.1908, 0.4517], ["Pd", "2a", 0, 0, 0.6308], ["Pt", "4e", 0.5, 0.1636, 0.1385], ["Zn", "4e", 0.5, 0.1475, 0.7814], ["Al", "2b", 0.5, 0, 0.3453]], "relaxed_in": "r²SCAN", "starting_structure": "a calculated one from the Open Quantum Materials Database"}, "ground_state": {"method": "r²SCAN", "program": "our DFT code", "energy_above_hull_meV_per_atom": 1, "magnetic_order": "ferrimagnetic", "kind_of_order_is_decided_in_this_method": false}, "notes_on_the_results": {"notes": ["By Löwdin's projections in our DFT code, Pt's d orbitals hold 8.94 electrons, and dxy + dx²−y² − (dxz + dyz)/2 − dz² is +0.05, with z along the axis of Vzz. These counts move charge from anions to cations, so they compare only between sites with like neighbours, and to about 0.03 electron. A positive imbalance makes Vzz more positive, but uneven p orbitals, which aren't counted, often outweigh it.", "The gradient at Pd and Pt is what is left of large parts that cancel. In our repeats of gradients over 0.3 × 10²¹ V/m² that passed our other checks, our DFT code's and VASP's sizes differed by over a quarter at 3 of 36 sites of Pd.", "At Ti1, Ti2, Pd, Zn and Al, a coarser mesh of k-points may change the gradient by up to a quarter, or by 0.04 × 10²¹ V/m² where it is small.", "The remaining notes are on the crystal's structure and ground state.", "The magnetic order is undecided, since the lowest states are too close to rank with confidence."]}, "run_times": {"this_property": ["Our DFT code, r²SCAN single point with electric field gradients (9 atoms, 2,880 k-points, spin-polarised): 2.1 min on 16 vCPUs (Intel Xeon).", "Our DFT code, r²SCAN single point with electric field gradients on a coarser k-mesh as a check (9 atoms, 1,440 k-points, spin-polarised): 69 s on 16 vCPUs (Intel Xeon).", "Our DFT code, r²SCAN single point (9 atoms, 720 k-points, spin-polarised): 49 s on 16 vCPUs (AMD EPYC).", "Together these used 66 vCPU-minutes."]}}